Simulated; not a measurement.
{"material": "amorphous B₅₄Al₂₈Mg₁₃Si₅ oxynitride with 25% N", "family": "silicate glasses and oxynitrides", "design": {"base": "B", "second": "Al", "second_percent": 28, "third": "Si", "third_percent": 5, "fourth": "Mg", "fourth_percent": 13, "nitrogen": 25}, "nominal_atomic_percent": {"Al": 12.19, "B": 23.5, "Mg": 5.66, "N": 14.12, "O": 42.36, "Si": 2.18}, "method": "One cell of this glass, which learned potentials quenched from the melt and DFT then relaxed. One cell's values scatter about the glass's. Springs kept the hot anions from pairing. So fast a quench leaves more disorder than a real glass has, and the composition may really crystallise or unmix. VASP then calculated the cells in r²SCAN+rVV10 at one k-point, without spin. A cell counts as relaxed if no force is over 0.15 eV/Å. A learned potential proposes how the ions follow a strain or a field, and directions in which it slides are pinned. That can leave one cell's modulus a fifth too high. The moduli are Voigt's averages, an upper bound. Neighbours are counted within 1.32 times the cation's usual distance to its three nearest anions, and their means are over the cations. The mean bond length averages each kind of bond's median. The formation energy is from the elements' crystals and molecules, whose runs had their own cutoff and k-meshes, with no correction. The electrons' responses are plain r²SCAN's. The spectrum is of independent electrons on a finer mesh, with the empty bands raised by HSE06's shift. Tauc's line is fitted where α is 30,000 to 200,000 per cm, and no gap is given where it ends well below the cells' lowest transitions. The index is at 633 nm, from ε∞ in a finite field, with that spectrum's dispersion.", "check_against_measurements": {"summary": "Against measurements on dense films and bulk glasses of oxides and oxynitrides, this method's mean error, and its root-mean-square error in a change, were: density 1% low and 5% (45 cases); Young's modulus 18% low and 21% (29 cases); index 1% high and 3% (34 cases); dielectric constant κ 3% low and 37% (76 cases); Tauc gap 13% low and 23% (31 cases, and 1 with no value). Over amorphous materials of all sorts, they were 1% high and 2% for 50 bond lengths, and 1% high and 13% for 53 coordination numbers. No formation energy or thermal conductivity was compared.", "properties": {"density": {"bar": "met", "least_change_taken_as_resolved": "12%"}, "Young's modulus": {"bar": "missed, with an error in a change of 21% (23% among films), against a bar of 11% and 64% for predicting no change", "least_change_taken_as_resolved": "26%"}, "refractive index": {"bar": "missed, with an error in a change of 4.1% among films, against a bar of 3.5% and 19% for predicting no change", "least_change_taken_as_resolved": "7%"}, "dielectric constant κ": {"bar": "missed, with an error in a change of 37% (45% among films), against a bar of 15% and 90% for predicting no change", "least_change_taken_as_resolved": "57%"}, "Tauc gap": {"bar": "missed, with an error in a change of 23%, against a bar of 9% and 39% for predicting no change", "least_change_taken_as_resolved": "26%"}, "mean bond length": {"bar": "missed, with an error in a change of 2.7% among films, against a bar of 2% and 22% for predicting no change", "least_change_taken_as_resolved": "4%"}, "mean coordination number": {"bar": "missed, with an error in a change of 13% (15% among films), against a bar of 10% and 69% for predicting no change", "least_change_taken_as_resolved": "17%"}}}, "atoms_in_the_cell": {"Al": 12, "B": 24, "Mg": 5, "N": 14, "O": 42, "Si": 2}, "density_g_per_cm3": 2.479, "youngs_modulus_gpa": 73.013, "mean_coordination": 3.581, "mean_bond_length_angstrom": 1.654, "formation_energy_ev_per_atom": -2.298, "bulk_modulus_gpa": 73.094, "shear_modulus_gpa": 27.376, "failures": [], "structure_from_the_learned_potential": {"cubic_cell_side_angstrom": 10.304, "positions_angstrom": {"Al": [[2.242, 2.15, 8.97], [6.022, 1.57, 1.213], [1.084, 2.551, 3.62], [7.753, 7.316, 9.445], [3.715, 4.673, 9.229], [4.07, 10.207, 10.011], [2.399, 5.134, 1.632], [5.135, 8.515, 7.589], [6.191, 8.028, 4.492], [1.092, 7.129, 3.495], [5.729, 2.927, 3.651], [9.298, 2.215, 9.245]], "B": [[9.988, 1.439, 1.589], [0.961, 4.03, 10.069], [0.492, 0.49, 7.531], [8.537, 10.05, 8.046], [2.722, 7.176, 7.972], [7.735, 4.225, 2.293], [2.431, 9.045, 3.078], [3.176, 1.519, 5.217], [6.402, 0.446, 8.568], [10.009, 5.114, 1.607], [4.814, 5.646, 4.422], [4.04, 2.997, 6.931], [6.375, 4.909, 0.272], [8.74, 7.117, 4.873], [1.913, 4.682, 4.121], [3.142, 7.127, 4.504], [7.311, 8.224, 6.659], [9.484, 0.606, 3.768], [7.118, 7.207, 1.402], [6.428, 0.667, 3.884], [9.412, 9.66, 5.917], [8.349, 3.903, 7.302], [0.343, 7.28, 8.955], [6.063, 1.724, 6.34]], "Mg": [[9.799, 8.835, 1.378], [5.165, 8.995, 2.212], [9.063, 3.955, 4.367], [3.089, 1.466, 2.034], [2.371, 9.421, 6.113]], "N": [[8.98, 4.826, 2.458], [1.358, 8.539, 2.187], [5.503, 4.351, 9.545], [6.103, 1.625, 4.926], [7.973, 3.325, 8.457], [2.266, 6.0, 4.418], [6.761, 6.279, 0.354], [8.5, 9.17, 6.891], [5.447, 2.858, 7.115], [2.327, 4.251, 0.06], [4.604, 6.971, 4.545], [9.603, 0.69, 8.264], [2.376, 8.363, 4.363], [7.586, 7.235, 5.472]], "O": [[0.79, 5.868, 2.084], [4.953, 4.421, 4.322], [0.811, 4.011, 4.601], [3.089, 8.805, 10.138], [3.266, 3.337, 8.06], [10.147, 4.602, 0.313], [2.455, 3.996, 3.005], [6.747, 7.639, 7.978], [6.708, 0.904, 7.24], [2.402, 1.511, 4.046], [6.945, 3.954, 1.147], [9.344, 7.058, 8.74], [9.148, 1.722, 0.601], [9.832, 7.091, 4.26], [7.529, 9.98, 9.014], [3.134, 6.69, 1.287], [9.129, 9.86, 4.579], [3.406, 9.808, 2.555], [5.118, 9.992, 8.579], [6.123, 9.644, 3.785], [3.36, 2.793, 5.772], [6.215, 1.697, 9.565], [4.796, 2.462, 2.182], [9.603, 0.31, 2.402], [9.785, 1.865, 4.182], [3.403, 8.197, 7.319], [8.106, 8.084, 0.85], [0.409, 10.04, 6.325], [0.873, 2.043, 1.898], [8.69, 4.376, 6.215], [1.739, 0.888, 7.841], [0.729, 7.666, 10.247], [6.936, 1.264, 2.722], [3.099, 1.333, 10.246], [1.325, 7.232, 7.979], [3.645, 0.446, 5.8], [6.036, 8.799, 6.149], [5.367, 10.279, 0.865], [0.641, 2.988, 9.159], [3.467, 6.191, 8.464], [6.475, 7.45, 2.585], [7.242, 3.787, 3.49]], "Si": [[2.166, 7.912, 0.781], [6.229, 3.117, 8.657]]}}, "structure_relaxed_by_dft": {"cubic_cell_side_angstrom": 10.295, "positions_angstrom": {"Al": [[2.239, 2.139, 8.963], [6.042, 1.525, 1.204], [1.091, 2.554, 3.608], [7.724, 7.353, 9.441], [3.706, 4.667, 9.214], [4.068, 10.183, 9.995], [2.413, 5.138, 1.647], [5.127, 8.514, 7.561], [6.191, 8.008, 4.485], [1.105, 7.134, 3.518], [5.747, 2.906, 3.626], [9.292, 2.224, 9.233]], "B": [[9.974, 1.45, 1.574], [0.969, 4.027, 10.084], [0.492, 0.489, 7.52], [8.537, 10.029, 8.03], [2.7, 7.18, 7.962], [7.723, 4.268, 2.283], [2.434, 9.052, 3.08], [3.18, 1.511, 5.207], [6.408, 0.432, 8.566], [9.999, 5.154, 1.622], [4.813, 5.621, 4.41], [4.043, 2.99, 6.922], [6.364, 4.928, 0.254], [8.733, 7.106, 4.869], [1.906, 4.685, 4.155], [3.147, 7.105, 4.535], [7.305, 8.203, 6.643], [9.458, 0.616, 3.741], [7.108, 7.188, 1.41], [6.433, 0.646, 3.88], [9.393, 9.657, 5.899], [8.343, 3.919, 7.293], [0.324, 7.285, 8.955], [6.068, 1.709, 6.332]], "Mg": [[9.779, 8.803, 1.412], [5.152, 8.948, 2.203], [9.052, 3.938, 4.35], [3.091, 1.463, 2.023], [2.36, 9.421, 6.109]], "N": [[8.938, 4.937, 2.46], [1.359, 8.547, 2.192], [5.493, 4.352, 9.526], [6.112, 1.611, 4.918], [7.971, 3.339, 8.451], [2.259, 5.991, 4.487], [6.725, 6.3, 0.34], [8.501, 9.145, 6.878], [5.447, 2.842, 7.109], [2.333, 4.249, 0.075], [4.611, 6.947, 4.554], [9.592, 0.693, 8.25], [2.391, 8.351, 4.358], [7.574, 7.201, 5.472]], "O": [[0.812, 5.872, 2.112], [4.946, 4.397, 4.275], [0.792, 4.001, 4.601], [3.079, 8.782, 10.109], [3.27, 3.316, 8.06], [10.144, 4.595, 0.346], [2.443, 4.003, 3.018], [6.718, 7.624, 7.964], [6.724, 0.899, 7.242], [2.396, 1.495, 4.039], [6.937, 3.983, 1.141], [9.314, 7.068, 8.747], [9.122, 1.76, 0.603], [9.826, 7.136, 4.259], [7.53, 9.939, 9.008], [3.146, 6.7, 1.324], [9.091, 9.878, 4.567], [3.414, 9.804, 2.542], [5.114, 9.984, 8.565], [6.115, 9.617, 3.757], [3.363, 2.792, 5.759], [6.233, 1.688, 9.571], [4.811, 2.427, 2.163], [9.608, 0.305, 2.38], [9.762, 1.88, 4.148], [3.395, 8.191, 7.299], [8.097, 8.075, 0.87], [0.407, 10.035, 6.304], [0.877, 2.05, 1.885], [8.684, 4.379, 6.197], [1.744, 0.874, 7.84], [0.721, 7.647, 10.257], [6.954, 1.249, 2.716], [3.091, 1.314, 10.241], [1.305, 7.264, 7.976], [3.653, 0.442, 5.802], [6.037, 8.807, 6.128], [5.37, 10.235, 0.855], [0.648, 2.989, 9.16], [3.427, 6.179, 8.455], [6.468, 7.411, 2.605], [7.256, 3.774, 3.473]], "Si": [[2.163, 7.911, 0.793], [6.231, 3.109, 8.654]]}}, "run_times": ["melt and quench on the learned potential PET-MAD-S 1.6 (with VASP's single points, to correct its pressure), 6 runs (99 to 101 atoms): 3,259 to 6,278 s each on 4 vCPUs (AMD EPYC, Intel Xeon).", "r²SCAN+rVV10 relaxation in VASP, 6 runs (99 to 101 atoms): 287 to 487 s each on 16 vCPUs (AMD EPYC, Intel Xeon).", "r²SCAN response to a field in VASP, 4 runs (99 to 101 atoms): 779 to 945 s each on 16 vCPUs (AMD EPYC).", "r²SCAN+rVV10 force constants in VASP, 4 runs (99 to 101 atoms): 379 to 847 s each on 16 vCPUs (AMD EPYC, Intel Xeon).", "r²SCAN+rVV10 elastic constants in VASP, 6 runs (99 to 101 atoms): 561 to 935 s each on 16 vCPUs (AMD EPYC, Intel Xeon).", "HSE06 levels in VASP, 4 runs (99 to 101 atoms): 73 to 142 s each on 16 vCPUs (AMD EPYC, Intel Xeon).", "r²SCAN optical spectrum in VASP, 4 runs (99 to 101 atoms): 317 to 605 s each on 16 vCPUs (AMD EPYC, Intel Xeon)."]}